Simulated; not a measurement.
{"formula": "Ti2PtCu", "space_group": "P4/mmm", "property": "magnetic ground state among collinear orders", "method": {"name": "r²SCAN", "program": "dft", "known_error": "On metals with no moment on V to Ni or in an f shell in our tests, it told rightly whether a magnet has a net moment or is an antiferromagnet in 4 of 7, gave moments to 7 of 18 that have no magnetic order, and made weak magnets' moments several times too large. Its competing phases and elements may have used any of our builds. Put on one zero, their energies agreed within 0.13 meV per atom in nine of ten, but about one magnetic run in fifty ended in another state."}, "notes": ["The moments are spins alone, and a site's is that within a sphere whose radius is about 0.4 of its atom's shortest bond.", "The values with spin–orbit coupling rest on a further run, with no atom moved and the spins started along c. All the others leave it out.", "r²SCAN can give a metal moments that are too large, or that the real one lacks, and can choose the wrong order."], "caution": "Some of these results are doubtful; see the notes after them.", "values": {"magnetic_order": "antiferromagnetic", "kind_of_order_is_decided_in_this_method": true, "net_moment_μB_per_formula_unit": 0.0, "site_moments_μB": {"Ti": [0.6, -0.6]}, "with_spin_orbit": {"sizes_of_spin_moments_μB": {"Ti": 0.6}}, "without_it_on_the_same_k_points": {"sizes_of_spin_moments_μB": {"Ti": 0.6}}, "list_of_orders": [{"order": "spins opposed in none of the Ti–Ti pairs at 2.78 Å and half at 3.83 Å", "energy_meV_per_magnetic_atom": -4.4}, {"order": "the ground state's order (spins opposed in none of the Ti–Ti pairs at 2.78 Å and all at 3.83 Å)", "energy_meV_per_magnetic_atom": -2.3}, {"order": "parallel spins", "energy_meV_per_magnetic_atom": 0}, {"order": "spins opposed in half of the Ti–Ti pairs at 2.78 Å and all at 3.83 Å", "energy_meV_per_magnetic_atom": 4.2}]}, "structure": {"cell": {"a": 3.933, "c": 3.826}, "sites": [["Ti", "2e", 0, 0.5, 0.5], ["Pt", "1a", 0, 0, 0], ["Cu", "1c", 0.5, 0.5, 0]], "relaxed_in": "r²SCAN", "starting_structure": "a calculated one from the Alexandria database"}, "ground_state": {"method": "r²SCAN", "program": "dft", "energy_above_hull_meV_per_atom": 61}, "notes_on_the_results": {"notes": ["By their coarse meshes of k-points, the list's energies can be several meV off.", "Spins are parallel out to 2.78 Å, and opposed in all of the Ti–Ti pairs at 3.83 Å and in none at 3.93 Å. The spins form alternating (001) layers, 3.8 Å apart.", "This is the lowest state found from 12 collinear starts. The list's distances and energies, per Ti, are from rougher runs with fewer k-points, on the structure relaxed from parallel spins. With the full k-points, and relaxed only where that promised a gain, this state lies 4.0 meV per Ti below parallel spins. Relaxing this order promised next to no gain, so its structure is the one to which the parallel start relaxed. The order that is lowest in the list ends 2.2 meV per Ti above this one. The list leaves out further states, from +5.1 up."]}}